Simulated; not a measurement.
{"formula": "NdYbS3", "space_group": "Cmcm", "property": "surface energy and work function", "of": {"face": "(0 0 1)", "terminations": ["S, with Yb at 0.62 Å beneath it as cut", "NdS, with S at 1.75 Å beneath it as cut"]}, "method": {"name": "r²SCAN on a slab", "program": "our DFT code", "known_error": "In our r²SCAN tests on four faces of Fe and Ni, work functions were 0.25 to 1.0 eV too low, and Fe's mean surface energy matched measurement; other magnets' are untested."}, "notes": ["The slab was started in the crystal's magnetic order, and no other was tried at the face.", "Its f electrons can settle in other orbitals than the crystal's, which isn't checked directly. In our tests that moved a metal's surface energy by about 0.1 J/m², and made an oxide's far too high.", "The surface stress is rough: in our test on one face of a metal, it went from 0.8 to 1.9 N/m with the mesh and the thickness.", "The moments are sizes, for each element's outermost atoms, however deep those lie. Each is within a sphere whose radius is about 0.4 of its atom's shortest bond, so a change in that bond at the face changes the value by that alone.", "The cut breaks 12.2 Nd–S (2.96 to 3.27 Å) and 4.1 Yb–S (2.62 Å) bonds per nm², for the two new faces together.", "The slab's two sides differ, so its energy and stress are their means, and any pair of numbers is in the order of the terminations.", "The slab is bare and stoichiometric. A learned potential (PET-OMat) chose its cut and starting positions, from which r²SCAN relaxed it, with its middle held. A reconstruction may have been missed, and no other thickness was tried.", "The values leave out spin–orbit coupling.", "The remaining notes are on the crystal's structure and ground state.", "Nd is calculated as trivalent, with its 4f electrons held in the core, so their moment and levels are left out. Its PAW file is pslibrary's, regenerated with an added f projector that was set by agreement with VASP.", "r²SCAN binds trivalent Yb too weakly, by about 0.6 eV for each Yb atom beyond its usual error, and divalent YbCl₂ by 0.4, in our tests against measurement. It also puts Yb's filled 4f levels too high, which narrows the gap of a compound of divalent Yb or closes it.", "The ground state's values with spin–orbit coupling are our DFT code's without it, plus the changes that VASP finds in r²SCAN, since our DFT code can't add it with our PAW files that hold 4f electrons in the core.", "r²SCAN can give a metal moments that are too large, or that the real one lacks, and can choose the wrong order."], "caution": "The crystal's structure or ground state is in some doubt; see the notes after the results.", "values": {"mean_surface_energy_J_per_m2": 0.84, "work_function_eV": [5.84, 4.61], "mean_tensile_surface_stress_averaged_over_directions_N_per_m": -0.8, "outer_atoms_move_out_from_slab_middle_A": [{"S": -0.16}, {"Nd": -0.53, "S": 0.19}], "moment_within_spheres_of_topmost_atoms_μB": [{"Yb": 0.69}, {"Yb": 0.6}], "their_moment_within_spheres_in_the_crystal_μB": [{"Yb": 0.72}, {"Yb": 0.72}]}, "structure": {"cell": {"a": 3.894, "b": 12.595, "c": 9.509}, "sites": [["Nd", "4c", 0, 0.2526, 0.25], ["Yb", "4a", 0, 0, 0], ["S", "4c", 0, 0.9128, 0.25], ["S", "8f", 0, 0.3569, 0.5654]], "relaxed_in": "r²SCAN", "starting_structure": "a calculated one from the Materials Project", "slab": {"atoms": 40, "thickness_A": 19.0, "surface_cell": {"a": 6.59, "b": 7.79, "gamma": 72.8}}}, "ground_state": {"method": "r²SCAN", "program": "our DFT code", "energy_above_hull_meV_per_atom": 19, "magnetic_order_without_the_4f_moments_of_Nd": "antiferromagnetic"}, "notes_on_the_results": {"notes": ["The remaining notes are on the crystal's structure and ground state.", "With an open 4f shell on Yb, the crystal may really have a gap: in our tests r²SCAN left none in NaYbS₂, to which HSE06 gave 2.2 eV.", "Spin–orbit coupling takes the ground state's density of states at the Fermi level from 0.16 to 0.24 per eV per atom."]}, "run_times": {"this_property": ["The learned potential PET-OMat, first guess at the structure, which DFT may not use (20 atoms): 10 s on 4 vCPUs (AMD EPYC).", "The learned potential PET-OMat, screening and relaxations of candidate slabs, 5 runs: from 8 s (at most 96 atoms) to 5.6 min (at most 96 atoms, 11 faces) on 16 vCPUs, summing to 9.2 min.", "Our DFT code, r²SCAN relaxation in a fixed cell, 2 runs (spin-polarised, cell with vacuum, 6 steps): 8.4 min (40 atoms, 30 k-points) and 18 min (60 atoms, 15 k-points) on 16 vCPUs (Intel Xeon).", "Our DFT code, r²SCAN relaxation in a fixed cell (120 atoms, 9 k-points, spin-polarised, cell with vacuum, 6 steps): 18 min on 32 vCPUs (Intel Xeon).", "Our DFT code, r²SCAN single point, 5 runs (spin-polarised): from 5.1 min (20 atoms, 441 k-points) to 12 min (20 atoms, 504 k-points) on 16 vCPUs (Intel Xeon), summing to 49 min.", "Our DFT code, r²SCAN single point (120 atoms, 16 k-points, spin-polarised, cell with vacuum): 8.4 min on 32 vCPUs (Intel Xeon).", "Together these used 36 vCPU-hours.", "These runs were for 3 cuts of its faces together."]}}